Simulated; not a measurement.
{"formula": "Ca2PtAuN", "space_group": "P4/mmm", "property": "relaxed structure and formation energy", "method": {"name": "r²SCAN", "program": "dft", "known_error": "On compounds other than oxides and halides in our tests, it missed measured formation enthalpies by 0.06 eV per atom and volumes by 1.6% on average. Its competing phases and elements may have used any of our builds. Put on one zero, their energies agreed within 0.13 meV per atom in nine of ten, but about one magnetic run in fifty ended in another state."}, "notes": ["A learned potential took the relaxation's first steps, and DFT finished it. No distortion of lower symmetry was looked for, except any that an order of spins or orbitals brings, so the crystal may be unstable against one.", "The values with spin–orbit coupling rest on a further run, with no atom moved. All the others leave it out.", "The hull is built from a list of measured and predicted phases of these elements, in the same method. Most of those were relaxed by a learned potential and then loosely by DFT, which in a few left the potential's cell as it was.", "In our tests the cohesive energies of 22 transition metals missed by 0.4 eV per atom on average, and a compound carries its elements' errors in proportion.", "The states at the Fermi level are averaged over about 0.1 eV.", "The formation energy is relative to fcc Ca, fcc Pt, fcc Au and N₂ molecules.", "Our list of phases has no other structure of this formula, so none was compared."], "structure": {"cell": {"a": 4.993, "c": 3.854}, "sites": [["Ca", "2e", 0, 0.5, 0.5], ["Pt", "1a", 0, 0, 0], ["Au", "1c", 0.5, 0.5, 0], ["N", "1b", 0, 0, 0.5]], "relaxed_in": "r²SCAN", "before_relaxation": {"source": "a calculated one from the Alexandria database", "space_group": "P4/mmm", "cell": {"a": 5.042, "c": 3.884}, "sites": [["Ca", "2e", 0, 0.5, 0.5], ["Pt", "1a", 0, 0, 0], ["Au", "1c", 0.5, 0.5, 0], ["N", "1b", 0, 0, 0.5]]}}, "values": {"formation_energy_eV_per_atom": -0.834, "energy_above_hull_meV_per_atom": 56, "cohesive_energy_eV_per_atom": 4.45, "band_gap_eV": 0.0, "states_at_fermi_level_per_eV_per_atom": 0.4, "unenhanced_sommerfeld_coefficient_mJ_per_K2_per_mol_of_atoms": 0.93, "density_g_per_cm3": 8.4, "volume_Å3_per_atom": 19.22, "magnetic_order": "none", "formation_energy_with_spin_orbit_eV_per_atom": -0.825, "band_gap_with_spin_orbit_eV": 0.0, "states_at_fermi_level_with_spin_orbit_per_eV_per_atom": 0.37, "dimensions_of_bonding": 3, "is_polar": false, "nearest_neighbours_Å": {"Pt–N": 1.93, "Ca–N": 2.5, "Ca–Au": 3.15}, "neighbours": {"Ca": "2 N at 2.50 Å (180° apart), 4 Pt at 3.15 Å and 4 Au at 3.15 Å", "Pt": "2 N at 1.93 Å (180° apart), 8 Ca at 3.15 Å and 4 Au at 3.53 Å", "Au": "8 Ca at 3.15 Å and 4 Pt at 3.53 Å", "N": "2 Pt at 1.93 Å (180° apart) and 4 Ca at 2.50 Å [NPt₂Ca₄ octahedron]"}, "shortest_distances_of_other_pairs_Å": {"Ca–Ca": 3.53, "Pt–Pt": 3.85, "Au–Au": 3.85}, "lowest_mixture_of_other_formulas": [{"formula": "Ca2PtN2", "space_group": "I4/mmm", "share_of_atoms": 0.333, "formation_energy_eV_per_atom": -0.86, "structure_is_by_analogy": true}, {"formula": "Ca2AuN", "space_group": "Cmcm", "share_of_atoms": 0.267, "formation_energy_eV_per_atom": -0.92, "structure_is_from": "the Materials Project"}, {"formula": "CaAu2", "space_group": "Imma", "share_of_atoms": 0.2, "formation_energy_eV_per_atom": -0.763, "structure_is_from": "the Materials Project"}, {"formula": "CaPt2", "space_group": "Fd-3m", "share_of_atoms": 0.2, "formation_energy_eV_per_atom": -1.024, "structure_is_from": "the Materials Project"}], "energy_above_that_mixture_meV_per_atom": 56}, "notes_on_the_results": {"notes": ["No lower state came from starting with parallel or opposed spins."]}, "run_times": {"relaxation_and_ground_state": ["The learned potential PET-MAD, first guess at the structure, which DFT may not use (5 atoms): 13 s on 4 vCPUs (AMD EPYC).", "r²SCAN single point, 13 runs: from 6 s (5 atoms, 96 k-points, spin-polarised) to 31 s (10 atoms, 160 k-points, spin-polarised, light settings) on 4 vCPUs (AMD EPYC), summing to 3.1 min.", "r²SCAN relaxation, 2 runs (5 atoms, 4 steps): 9 s (384 k-points) and 17 s (882 k-points) on 4 vCPUs (AMD EPYC).", "r²SCAN single point with band energies (5 atoms, 448 k-points, bands at 228 k-points): 11 s on 4 vCPUs (AMD EPYC).", "r²SCAN single point with density of states (5 atoms, 250 k-points, 2,000-point k-mesh for the density of states): 14 s on 4 vCPUs (AMD EPYC).", "r²SCAN+SOC single point with density of states (5 atoms, 250 k-points, 2,000-point k-mesh for the density of states): 16 s on 16 vCPUs (AMD EPYC).", "Together these used 21 vCPU-minutes."]}}